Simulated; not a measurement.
{"material": "amorphous Si₀.₉Ge₀.₁O₂ on 4H-SiC", "family": "amorphous insulators on GaN and silicon carbide", "design": {"channel": "4H-SiC", "host": "Si", "guest": "Ge", "share": 0.1, "nitrogen": 0}, "what": "one periodic stack of amorphous Si₀.₉Ge₀.₁O₂ and 4H-SiC(0001), with two interfaces", "formula": "C120Ge4H24O84Si152", "method": "Quenched from the melt with the learned potential PET-MAD, and partly relaxed in r²SCAN with the channel's inner planes held. The barriers use this stack's line-up, HSE06 edges for the channel, and dielectric-dependent PBE0 edges for the vibrating glass. The channel is two mirrored halves, whose backs are capped with hydrogen and face each other across a gap.", "check_against_measurements": {"summary": "Barriers for holes were compared with 18 photoemission values from three groups, mostly of simple oxides on GaN. A change of insulator within one group's values was 0.63 eV off, against 1.03 eV for predicting no change, but among the metal oxides alone it was hardly better than predicting no change. Barriers for electrons failed the same check (1.6 eV off, no better than no change), and oxynitrides, the interface's own dipole and the other properties are unchecked.", "properties": {"barrier for holes": {"bar": "missed, with an error in a change of 0.63 eV, where 0.5 was allowed and predicting no change gives 1.03", "least_change_taken_as_resolved": "0.65 eV"}}, "failed": {"barrier for electrons": "an error in a change of 1.63 eV, against a bar of 0.50 and 1.60 for predicting no change"}}, "known_limit": "Against 12 measured cases on GaN and SiC, ten of this method's conduction edges were within about 0.8 eV, as often high as low. MgO's was about 3 eV too low, and that of an oxide of Al and Ti 1.5 eV too high. So a change in the barrier for electrons between insulators was no better than predicting none.", "caveats": ["By our own rule, a cell is partly crystallised if its cations' strongest Bragg peak is over half a perfect crystal's. Glassy ones have 0.15 to 0.4 of it, and some lie between.", "The hybrid's gaps of these glasses can miss those of real films by about 2 eV either way. Silica's is 9.9 eV against a measured 8.9 (Afanas'ev and Stesmans, 2000), and MgO's barriers on GaN are 2.3 eV for holes and 0.1 for electrons, against a measured 1.2 and 2.8 (Supardan and colleagues, 2019)."], "against_photoemission": "This very pair wasn't compared. In the check's SiO₂ on 4H-SiC, the insulator's conduction edge over the channel's valence edge is 0.13 eV above one group's measured value, and the barrier for holes is 0.88 eV above one group's measured value. This design may miss by another amount.", "quench_ps": 13.8, "partly_crystallised": false, "strongest_bragg_peak_of_the_cations": 0.204, "barriers_ev": {"electrons": 2.999, "holes": 3.106}, "r2scan_gap_at_one_k_point_ev": 0.007, "largest_force_left_ev_angstrom": 0.126, "structure_from_learned_potential": {"lattice_angstrom": [[9.228, 5.328, 0.0], [-9.228, 5.328, 0.0], [0.0, 0.0, 45.697]], "sites_fractional": [["Si", 0.004, 0.5024, 0.5997], ["Si", 0.1702, 0.8305, 0.6006], ["Si", 0.9969, 0.9955, 0.6004], ["Si", 0.1608, 0.3249, 0.5998], ["Si", 0.3313, 0.6624, 0.5982], ["Si", 0.3372, 0.1747, 0.6012], ["Si", 0.5027, 0.5007, 0.598], ["Si", 0.6692, 0.8325, 0.5992], ["Si", 0.5056, 0.9957, 0.6001], ["Si", 0.6637, 0.328, 0.5993], ["Si", 0.8336, 0.6651, 0.5993], ["Si", 0.8358, 0.1757, 0.6022], ["C", 0.1681, 0.6673, 0.5842], ["C", 0.337, 0.0028, 0.5885], ["C", 0.1656, 0.1612, 0.5862], ["C", 0.331, 0.4945, 0.586], ["C", 0.5007, 0.8283, 0.5854], ["C", 0.501, 0.3336, 0.5848], ["C", 0.6685, 0.6665, 0.5847], ["C", 0.8343, 0.0037, 0.5866], ["C", 0.6666, 0.1644, 0.5855], ["C", 0.8332, 0.4974, 0.5868], ["C", 0.0028, 0.8317, 0.5861], ["C", 0.0023, 0.3359, 0.5856], ["Si", 0.1666, 0.6668, 0.5441], ["Si", 0.334, 0.0009, 0.5458], ["Si", 0.1662, 0.1652, 0.545], ["Si", 0.3323, 0.4987, 0.5447], ["Si", 0.5004, 0.8326, 0.5445], ["Si", 0.4999, 0.3329, 0.5443], ["Si", 0.667, 0.6668, 0.5442], ["Si", 0.8336, 0.0014, 0.5453], ["Si", 0.6668, 0.166, 0.5448], ["Si", 0.8333, 0.4995, 0.545], ["Si", 0.0008, 0.8332, 0.5449], ["Si", 0.0003, 0.3337, 0.5448], ["C", 0.1667, 0.5, 0.5309], ["C", 0.3333, 0.8333, 0.5309], ["C", 0.1667, 1.0, 0.5309], ["C", 0.3333, 0.3333, 0.5309], ["C", 0.5, 0.6667, 0.5309], ["C", 0.5, 0.1667, 0.5309], ["C", 0.6667, 0.5, 0.5309], ["C", 0.8333, 0.8333, 0.5309], ["C", 0.6667, 1.0, 0.5309], ["C", 0.8333, 0.3333, 0.5309], ["C", 0.0, 0.6667, 0.5309], ["C", 0.0, 0.1667, 0.5309], ["Si", 0.1667, 0.5, 0.4895], ["Si", 0.3333, 0.8333, 0.4895], ["Si", 0.1667, 1.0, 0.4895], ["Si", 0.3333, 0.3333, 0.4895], ["Si", 0.5, 0.6667, 0.4895], ["Si", 0.5, 0.1667, 0.4895], ["Si", 0.6667, 0.5, 0.4895], ["Si", 0.8333, 0.8333, 0.4895], ["Si", 0.6667, 1.0, 0.4895], ["Si", 0.8333, 0.3333, 0.4895], ["Si", 0.0, 0.6667, 0.4895], ["Si", 0.0, 0.1667, 0.4895], ["C", 0.1667, 0.6667, 0.4757], ["C", 0.3333, 0.0, 0.4757], ["C", 0.1667, 0.1667, 0.4757], ["C", 0.3333, 0.5, 0.4757], ["C", 0.5, 0.8333, 0.4757], ["C", 0.5, 0.3333, 0.4757], ["C", 0.6667, 0.6667, 0.4757], ["C", 0.8333, 0.0, 0.4757], ["C", 0.6667, 0.1667, 0.4757], ["C", 0.8333, 0.5, 0.4757], ["C", 0.0, 0.8333, 0.4757], ["C", 0.0, 0.3333, 0.4757], ["Si", 0.1667, 0.6667, 0.4344], ["Si", 0.3333, 0.0, 0.4344], ["Si", 0.1667, 0.1667, 0.4344], ["Si", 0.3333, 0.5, 0.4344], ["Si", 0.5, 0.8333, 0.4344], ["Si", 0.5, 0.3333, 0.4344], ["Si", 0.6667, 0.6667, 0.4344], ["Si", 0.8333, 0.0, 0.4344], ["Si", 0.6667, 0.1667, 0.4344], ["Si", 0.8333, 0.5, 0.4344], ["Si", 0.0, 0.8333, 0.4344], ["Si", 0.0, 0.3333, 0.4344], ["C", 1.0, 0.5, 0.4207], ["C", 0.1667, 0.8333, 0.4207], ["C", 0.0, 0.0, 0.4207], ["C", 0.1667, 0.3333, 0.4207], ["C", 0.3333, 0.6667, 0.4207], ["C", 0.3333, 0.1667, 0.4207], ["C", 0.5, 0.5, 0.4207], ["C", 0.6667, 0.8333, 0.4207], ["C", 0.5, 1.0, 0.4207], ["C", 0.6667, 0.3333, 0.4207], ["C", 0.8333, 0.6667, 0.4207], ["C", 0.8333, 0.1667, 0.4207], ["Si", 1.0, 0.5, 0.3793], ["Si", 0.1667, 0.8333, 0.3793], ["Si", 0.0, 0.0, 0.3793], ["Si", 0.1667, 0.3333, 0.3793], ["Si", 0.3333, 0.6667, 0.3793], ["Si", 0.3333, 0.1667, 0.3793], ["Si", 0.5, 0.5, 0.3793], ["Si", 0.6667, 0.8333, 0.3793], ["Si", 0.5, 1.0, 0.3793], ["Si", 0.6667, 0.3333, 0.3793], ["Si", 0.8333, 0.6667, 0.3793], ["Si", 0.8333, 0.1667, 0.3793], ["C", 0.1667, 0.6667, 0.3655], ["C", 0.3333, 0.0, 0.3655], ["C", 0.1667, 0.1667, 0.3655], ["C", 0.3333, 0.5, 0.3655], ["C", 0.5, 0.8333, 0.3655], ["C", 0.5, 0.3333, 0.3655], ["C", 0.6667, 0.6667, 0.3655], ["C", 0.8333, 0.0, 0.3655], ["C", 0.6667, 0.1667, 0.3655], ["C", 0.8333, 0.5, 0.3655], ["C", 0.0, 0.8333, 0.3655], ["C", 0.0, 0.3333, 0.3655], ["H", 0.1667, 0.6667, 0.3421], ["H", 0.3333, 0.0, 0.3421], ["H", 0.1667, 0.1667, 0.3421], ["H", 0.3333, 0.5, 0.3421], ["H", 0.5, 0.8333, 0.3421], ["H", 0.5, 0.3333, 0.3421], ["H", 0.6667, 0.6667, 0.3421], ["H", 0.8333, 0.0, 0.3421], ["H", 0.6667, 0.1667, 0.3421], ["H", 0.8333, 0.5, 0.3421], ["H", 0.0, 0.8333, 0.3421], ["H", 0.0, 0.3333, 0.3421], ["Si", 0.9992, 0.5148, 0.0005], ["Si", 0.1695, 0.8448, 0.9996], ["Si", 0.9985, 0.9979, 0.9984], ["Si", 0.1652, 0.3375, 0.9992], ["Si", 0.3323, 0.6713, 0.0009], ["Si", 0.3404, 0.1687, 0.9975], ["Si", 0.4972, 0.5104, 0.9988], ["Si", 0.663, 0.8363, 0.9989], ["Si", 0.5002, 0.0007, 0.0009], ["Si", 0.6666, 0.3405, 0.0022], ["Si", 0.8275, 0.667, 0.002], ["Si", 0.8392, 0.1795, 0.9977], ["C", 0.1686, 0.6765, 0.0135], ["C", 0.3362, 0.0055, 0.0143], ["C", 0.1684, 0.1676, 0.0112], ["C", 0.3298, 0.5021, 0.0141], ["C", 0.5004, 0.8363, 0.0148], ["C", 0.4972, 0.3399, 0.0128], ["C", 0.6643, 0.6718, 0.0143], ["C", 0.8339, 0.006, 0.0111], ["C", 0.6687, 0.1708, 0.013], ["C", 0.832, 0.504, 0.016], ["C", 0.9988, 0.8347, 0.014], ["C", 0.0015, 0.3435, 0.0132], ["Si", 0.1672, 0.6686, 0.055], ["Si", 0.3336, 0.0009, 0.0552], ["Si", 0.1674, 0.1666, 0.0539], ["Si", 0.3326, 0.4999, 0.055], ["Si", 0.5003, 0.8337, 0.0554], ["Si", 0.4986, 0.3345, 0.0546], ["Si", 0.6658, 0.6674, 0.0552], ["Si", 0.8334, 0.0011, 0.0539], ["Si", 0.6676, 0.1671, 0.0548], ["Si", 0.8333, 0.5005, 0.0561], ["Si", 0.0001, 0.8338, 0.0551], ["Si", 0.0002, 0.3353, 0.0547], ["C", 0.1667, 0.5, 0.0688], ["C", 0.3333, 0.8333, 0.0688], ["C", 0.1667, 1.0, 0.0688], ["C", 0.3333, 0.3333, 0.0688], ["C", 0.5, 0.6667, 0.0688], ["C", 0.5, 0.1667, 0.0688], ["C", 0.6667, 0.5, 0.0688], ["C", 0.8333, 0.8333, 0.0688], ["C", 0.6667, 1.0, 0.0688], ["C", 0.8333, 0.3333, 0.0688], ["C", 0.0, 0.6667, 0.0688], ["C", 0.0, 0.1667, 0.0688], ["Si", 0.1667, 0.5, 0.1102], ["Si", 0.3333, 0.8333, 0.1102], ["Si", 0.1667, 1.0, 0.1102], ["Si", 0.3333, 0.3333, 0.1102], ["Si", 0.5, 0.6667, 0.1102], ["Si", 0.5, 0.1667, 0.1102], ["Si", 0.6667, 0.5, 0.1102], ["Si", 0.8333, 0.8333, 0.1102], ["Si", 0.6667, 1.0, 0.1102], ["Si", 0.8333, 0.3333, 0.1102], ["Si", 0.0, 0.6667, 0.1102], ["Si", 0.0, 0.1667, 0.1102], ["C", 0.1667, 0.6667, 0.124], ["C", 0.3333, 0.0, 0.124], ["C", 0.1667, 0.1667, 0.124], ["C", 0.3333, 0.5, 0.124], ["C", 0.5, 0.8333, 0.124], ["C", 0.5, 0.3333, 0.124], ["C", 0.6667, 0.6667, 0.124], ["C", 0.8333, 0.0, 0.124], ["C", 0.6667, 0.1667, 0.124], ["C", 0.8333, 0.5, 0.124], ["C", 0.0, 0.8333, 0.124], ["C", 0.0, 0.3333, 0.124], ["Si", 0.1667, 0.6667, 0.1653], ["Si", 0.3333, 0.0, 0.1653], ["Si", 0.1667, 0.1667, 0.1653], ["Si", 0.3333, 0.5, 0.1653], ["Si", 0.5, 0.8333, 0.1653], ["Si", 0.5, 0.3333, 0.1653], ["Si", 0.6667, 0.6667, 0.1653], ["Si", 0.8333, 0.0, 0.1653], ["Si", 0.6667, 0.1667, 0.1653], ["Si", 0.8333, 0.5, 0.1653], ["Si", 0.0, 0.8333, 0.1653], ["Si", 0.0, 0.3333, 0.1653], ["C", 1.0, 0.5, 0.179], ["C", 0.1667, 0.8333, 0.179], ["C", 0.0, 0.0, 0.179], ["C", 0.1667, 0.3333, 0.179], ["C", 0.3333, 0.6667, 0.179], ["C", 0.3333, 0.1667, 0.179], ["C", 0.5, 0.5, 0.179], ["C", 0.6667, 0.8333, 0.179], ["C", 0.5, 1.0, 0.179], ["C", 0.6667, 0.3333, 0.179], ["C", 0.8333, 0.6667, 0.179], ["C", 0.8333, 0.1667, 0.179], ["Si", 1.0, 0.5, 0.2204], ["Si", 0.1667, 0.8333, 0.2204], ["Si", 0.0, 0.0, 0.2204], ["Si", 0.1667, 0.3333, 0.2204], ["Si", 0.3333, 0.6667, 0.2204], ["Si", 0.3333, 0.1667, 0.2204], ["Si", 0.5, 0.5, 0.2204], ["Si", 0.6667, 0.8333, 0.2204], ["Si", 0.5, 1.0, 0.2204], ["Si", 0.6667, 0.3333, 0.2204], ["Si", 0.8333, 0.6667, 0.2204], ["Si", 0.8333, 0.1667, 0.2204], ["C", 0.1667, 0.6667, 0.2342], ["C", 0.3333, 0.0, 0.2342], ["C", 0.1667, 0.1667, 0.2342], ["C", 0.3333, 0.5, 0.2342], ["C", 0.5, 0.8333, 0.2342], ["C", 0.5, 0.3333, 0.2342], ["C", 0.6667, 0.6667, 0.2342], ["C", 0.8333, 0.0, 0.2342], ["C", 0.6667, 0.1667, 0.2342], ["C", 0.8333, 0.5, 0.2342], ["C", 0.0, 0.8333, 0.2342], ["C", 0.0, 0.3333, 0.2342], ["H", 0.1667, 0.6667, 0.2576], ["H", 0.3333, 0.0, 0.2576], ["H", 0.1667, 0.1667, 0.2576], ["H", 0.3333, 0.5, 0.2576], ["H", 0.5, 0.8333, 0.2576], ["H", 0.5, 0.3333, 0.2576], ["H", 0.6667, 0.6667, 0.2576], ["H", 0.8333, 0.0, 0.2576], ["H", 0.6667, 0.1667, 0.2576], ["H", 0.8333, 0.5, 0.2576], ["H", 0.0, 0.8333, 0.2576], ["H", 0.0, 0.3333, 0.2576], ["Si", 0.1358, 0.3328, 0.7808], ["Si", 0.4223, 0.5962, 0.7589], ["Si", 0.0638, 0.4772, 0.8897], ["O", 0.3613, 0.1572, 0.9616], ["O", 0.9955, 0.9738, 0.9628], ["Si", 0.5662, 0.9902, 0.6688], ["O", 0.2678, 0.2853, 0.8999], ["O", 0.6672, 0.0677, 0.8792], ["Si", 0.9278, 0.8301, 0.8162], ["O", 0.8074, 0.4829, 0.9216], ["O", 0.5615, 0.3827, 0.8168], ["O", 0.1586, 0.9464, 0.7523], ["O", 0.5307, 0.906, 0.8192], ["O", 0.7198, 0.4614, 0.7659], ["O", 0.8774, 0.2039, 0.7152], ["O", 0.9942, 0.5541, 0.966], ["O", 0.3094, 0.1131, 0.709], ["O", 0.6864, 0.8236, 0.6346], ["O", 0.6354, 0.8185, 0.9635], ["O", 0.442, 0.7061, 0.7842], ["O", 0.2436, 0.6745, 0.8204], ["Si", 0.4384, 0.3822, 0.8944], ["O", 0.9597, 0.5495, 0.824], ["O", 0.1039, 0.6994, 0.7769], ["O", 0.8438, 0.2159, 0.6355], ["O", 0.9989, 0.1693, 0.9177], ["O", 0.3133, 0.3953, 0.6751], ["O", 0.811, 0.7155, 0.7927], ["O", 0.4653, 0.6995, 0.9155], ["O", 0.4881, 0.3008, 0.871], ["O", 0.0248, 0.6014, 0.8796], ["Si", 0.8545, 0.2349, 0.68], ["Si", 0.1762, 0.6622, 0.6494], ["O", 0.8116, 0.8033, 0.6835], ["O", 0.7795, 0.336, 0.6826], ["O", 0.4949, 0.9881, 0.9654], ["Si", 0.2154, 0.9488, 0.7196], ["Si", 0.9827, 0.1434, 0.7235], ["O", 0.932, 0.328, 0.8766], ["Si", 0.0134, 0.2875, 0.9414], ["O", 0.8933, 0.9583, 0.8202], ["Si", 0.6214, 0.3696, 0.8486], ["O", 0.5225, 0.1121, 0.6771], ["O", 0.1408, 0.2877, 0.6341], ["Ge", 0.3772, 0.2825, 0.7292], ["O", 0.5277, 0.3971, 0.924], ["Ge", 0.5828, 0.309, 0.7842], ["O", 0.1754, 0.8766, 0.964], ["O", 0.8356, 0.6988, 0.7349], ["O", 0.7504, 0.5204, 0.861], ["Ge", 0.4416, 0.0721, 0.9396], ["O", 0.3019, 0.8596, 0.7214], ["O", 0.5216, 0.9707, 0.6341], ["Si", 0.338, 0.7447, 0.7063], ["Ge", 0.4744, 0.9785, 0.8771], ["Si", 0.985, 0.1213, 0.8327], ["O", 0.8582, 0.1608, 0.8343], ["Si", 0.111, 0.1451, 0.8978], ["O", 0.0288, 0.3575, 0.6748], ["Si", 0.4798, 0.0219, 0.8128], ["O", 0.4895, 0.5417, 0.964], ["O", 0.9109, 0.9713, 0.7292], ["O", 0.2261, 0.5248, 0.8802], ["O", 0.8146, 0.6522, 0.9667], ["O", 0.3658, 0.9744, 0.9078], ["Si", 0.6232, 0.2812, 0.6691], ["Si", 0.418, 0.7315, 0.8184], ["Si", 0.4237, 0.366, 0.6563], ["O", 0.0261, 0.5333, 0.6348], ["O", 0.4373, 0.2261, 0.7606], ["Si", 0.788, 0.2062, 0.8605], ["O", 0.4777, 0.8376, 0.6854], ["O", 0.3493, 0.2143, 0.6364], ["O", 0.304, 0.4345, 0.7706], ["O", 0.1505, 0.3317, 0.9637], ["O", 0.9419, 0.766, 0.8474], ["Si", 0.9068, 0.6074, 0.9446], ["O", 0.3672, 0.6436, 0.7289], ["O", 0.0842, 0.1688, 0.6937], ["O", 0.093, 0.9104, 0.8052], ["O", 0.0713, 0.4403, 0.7866], ["O", 0.5048, 0.4995, 0.6334], ["O", 0.5397, 0.3664, 0.6793], ["O", 0.8307, 0.682, 0.6347], ["O", 0.0695, 0.226, 0.7528], ["Si", 0.1394, 0.3005, 0.67], ["O", 0.7011, 0.2763, 0.8459], ["Si", 0.9222, 0.6084, 0.8542], ["O", 0.2006, 0.655, 0.6836], ["Si", 0.4058, 0.6415, 0.8789], ["O", 0.0641, 0.8627, 0.7009], ["O", 0.3449, 0.9482, 0.7904], ["Si", 0.0734, 0.9103, 0.9409], ["O", 0.1271, 0.0156, 0.913], ["O", 0.1089, 0.2333, 0.8097], ["O", 0.99, 0.7528, 0.9255], ["O", 0.1806, 0.8099, 0.6361], ["O", 0.8661, 0.2103, 0.9622], ["Si", 0.1789, 0.8746, 0.7813], ["Si", 0.9085, 0.835, 0.7132], ["O", 0.5766, 0.6017, 0.7547], ["Si", 0.4846, 0.6827, 0.9491], ["O", 0.3107, 0.6537, 0.6335], ["Si", 0.0945, 0.5873, 0.8023], ["O", 0.6705, 0.3558, 0.9675], ["O", 0.971, 0.9661, 0.6358], ["O", 0.6035, 0.1622, 0.7949], ["O", 0.4783, 0.5355, 0.8829], ["O", 0.343, 0.6756, 0.9656], ["O", 0.6036, 0.2009, 0.9225], ["O", 0.0561, 0.1178, 0.8641], ["O", 0.0476, 0.4339, 0.9244], ["O", 0.4025, 0.7962, 0.8727], ["Si", 0.8264, 0.8213, 0.6492], ["O", 0.7346, 0.057, 0.6755], ["Si", 0.735, 0.6212, 0.7633], ["Si", 0.6504, 0.3616, 0.9329], ["O", 0.4526, 0.6454, 0.8422], ["O", 0.6435, 0.3157, 0.634], ["O", 0.4292, 0.0456, 0.8453]]}, "structure_after_r2scan": {"lattice_angstrom": [[9.228, 5.328, 0.0], [-9.228, 5.328, 0.0], [0.0, 0.0, 45.697]], "sites_fractional": [["Si", 0.0032, 0.5015, 0.5996], ["Si", 0.1692, 0.8293, 0.6007], ["Si", 0.9962, 0.9938, 0.6006], ["Si", 0.1623, 0.3249, 0.5997], ["Si", 0.331, 0.6614, 0.5984], ["Si", 0.3366, 0.1723, 0.6012], ["Si", 0.5019, 0.4995, 0.5984], ["Si", 0.6678, 0.8307, 0.5992], ["Si", 0.5038, 0.9942, 0.6001], ["Si", 0.6633, 0.3274, 0.5994], ["Si", 0.8329, 0.6638, 0.5991], ["Si", 0.8365, 0.1735, 0.6023], ["C", 0.1674, 0.666, 0.5843], ["C", 0.3358, 0.0012, 0.5886], ["C", 0.1648, 0.1598, 0.5865], ["C", 0.3312, 0.494, 0.5861], ["C", 0.4996, 0.8273, 0.5855], ["C", 0.5005, 0.3324, 0.5851], ["C", 0.6671, 0.6647, 0.5849], ["C", 0.8335, 0.0023, 0.5868], ["C", 0.6667, 0.1633, 0.5862], ["C", 0.8321, 0.4959, 0.5869], ["C", 0.0022, 0.8305, 0.5863], ["C", 0.0017, 0.3343, 0.5861], ["Si", 0.1668, 0.6668, 0.5442], ["Si", 0.3338, 0.0008, 0.5457], ["Si", 0.1663, 0.165, 0.5451], ["Si", 0.3326, 0.4988, 0.5447], ["Si", 0.5003, 0.8324, 0.5446], ["Si", 0.5001, 0.3331, 0.5445], ["Si", 0.6668, 0.6665, 0.5443], ["Si", 0.8337, 0.0015, 0.5453], ["Si", 0.6672, 0.166, 0.545], ["Si", 0.8333, 0.4995, 0.545], ["Si", 0.0011, 0.8332, 0.545], ["Si", 0.0003, 0.3336, 0.5449], ["C", 0.1667, 0.5, 0.5309], ["C", 0.3333, 0.8333, 0.5309], ["C", 0.1667, 1.0, 0.5309], ["C", 0.3333, 0.3333, 0.5309], ["C", 0.5, 0.6667, 0.5309], ["C", 0.5, 0.1667, 0.5309], ["C", 0.6667, 0.5, 0.5309], ["C", 0.8333, 0.8333, 0.5309], ["C", 0.6667, 1.0, 0.5309], ["C", 0.8333, 0.3333, 0.5309], ["C", 0.0, 0.6667, 0.5309], ["C", 0.0, 0.1667, 0.5309], ["Si", 0.1667, 0.5, 0.4895], ["Si", 0.3333, 0.8333, 0.4895], ["Si", 0.1667, 1.0, 0.4895], ["Si", 0.3333, 0.3333, 0.4895], ["Si", 0.5, 0.6667, 0.4895], ["Si", 0.5, 0.1667, 0.4895], ["Si", 0.6667, 0.5, 0.4895], ["Si", 0.8333, 0.8333, 0.4895], ["Si", 0.6667, 1.0, 0.4895], ["Si", 0.8333, 0.3333, 0.4895], ["Si", 0.0, 0.6667, 0.4895], ["Si", 0.0, 0.1667, 0.4895], ["C", 0.1667, 0.6667, 0.4757], ["C", 0.3333, 0.0, 0.4757], ["C", 0.1667, 0.1667, 0.4757], ["C", 0.3333, 0.5, 0.4757], ["C", 0.5, 0.8333, 0.4757], ["C", 0.5, 0.3333, 0.4757], ["C", 0.6667, 0.6667, 0.4757], ["C", 0.8333, 0.0, 0.4757], ["C", 0.6667, 0.1667, 0.4757], ["C", 0.8333, 0.5, 0.4757], ["C", 0.0, 0.8333, 0.4757], ["C", 0.0, 0.3333, 0.4757], ["Si", 0.1667, 0.6667, 0.4344], ["Si", 0.3333, 0.0, 0.4344], ["Si", 0.1667, 0.1667, 0.4344], ["Si", 0.3333, 0.5, 0.4344], ["Si", 0.5, 0.8333, 0.4344], ["Si", 0.5, 0.3333, 0.4344], ["Si", 0.6667, 0.6667, 0.4344], ["Si", 0.8333, 0.0, 0.4344], ["Si", 0.6667, 0.1667, 0.4344], ["Si", 0.8333, 0.5, 0.4344], ["Si", 0.0, 0.8333, 0.4344], ["Si", 0.0, 0.3333, 0.4344], ["C", 1.0, 0.5, 0.4207], ["C", 0.1667, 0.8333, 0.4207], ["C", 0.0, 0.0, 0.4207], ["C", 0.1667, 0.3333, 0.4207], ["C", 0.3333, 0.6667, 0.4207], ["C", 0.3333, 0.1667, 0.4207], ["C", 0.5, 0.5, 0.4207], ["C", 0.6667, 0.8333, 0.4207], ["C", 0.5, 1.0, 0.4207], ["C", 0.6667, 0.3333, 0.4207], ["C", 0.8333, 0.6667, 0.4207], ["C", 0.8333, 0.1667, 0.4207], ["Si", 1.0, 0.5, 0.3793], ["Si", 0.1667, 0.8333, 0.3793], ["Si", 0.0, 0.0, 0.3793], ["Si", 0.1667, 0.3333, 0.3793], ["Si", 0.3333, 0.6667, 0.3793], ["Si", 0.3333, 0.1667, 0.3793], ["Si", 0.5, 0.5, 0.3793], ["Si", 0.6667, 0.8333, 0.3793], ["Si", 0.5, 1.0, 0.3793], ["Si", 0.6667, 0.3333, 0.3793], ["Si", 0.8333, 0.6667, 0.3793], ["Si", 0.8333, 0.1667, 0.3793], ["C", 0.1667, 0.6667, 0.3655], ["C", 0.3333, 0.0, 0.3655], ["C", 0.1667, 0.1667, 0.3655], ["C", 0.3333, 0.5, 0.3655], ["C", 0.5, 0.8333, 0.3655], ["C", 0.5, 0.3333, 0.3655], ["C", 0.6667, 0.6667, 0.3655], ["C", 0.8333, 0.0, 0.3655], ["C", 0.6667, 0.1667, 0.3655], ["C", 0.8333, 0.5, 0.3655], ["C", 0.0, 0.8333, 0.3655], ["C", 0.0, 0.3333, 0.3655], ["H", 0.1667, 0.6667, 0.3421], ["H", 0.3333, 0.0, 0.3421], ["H", 0.1667, 0.1667, 0.3421], ["H", 0.3333, 0.5, 0.3421], ["H", 0.5, 0.8333, 0.3421], ["H", 0.5, 0.3333, 0.3421], ["H", 0.6667, 0.6667, 0.3421], ["H", 0.8333, 0.0, 0.3421], ["H", 0.6667, 0.1667, 0.3421], ["H", 0.8333, 0.5, 0.3421], ["H", 0.0, 0.8333, 0.3421], ["H", 0.0, 0.3333, 0.3421], ["Si", 0.9991, 0.5113, 0.0007], ["Si", 0.1692, 0.8421, 0.9999], ["Si", 0.9983, 0.9952, 0.9983], ["Si", 0.1647, 0.3346, 0.9993], ["Si", 0.3321, 0.6687, 0.0008], ["Si", 0.34, 0.1663, 0.9976], ["Si", 0.4969, 0.5059, 0.9995], ["Si", 0.6619, 0.8324, 0.9986], ["Si", 0.5, 0.9987, 0.0008], ["Si", 0.6664, 0.3382, 0.002], ["Si", 0.8279, 0.6647, 0.002], ["Si", 0.8389, 0.1764, 0.9977], ["C", 0.1683, 0.6737, 0.0135], ["C", 0.3358, 0.0029, 0.0143], ["C", 0.1678, 0.1652, 0.0112], ["C", 0.3289, 0.4992, 0.0142], ["C", 0.4998, 0.8341, 0.0146], ["C", 0.497, 0.3367, 0.0131], ["C", 0.6643, 0.6691, 0.0143], ["C", 0.8329, 0.0027, 0.0108], ["C", 0.6684, 0.1687, 0.0128], ["C", 0.8316, 0.5012, 0.0159], ["C", 0.9983, 0.8324, 0.0141], ["C", 0.0009, 0.3406, 0.0133], ["Si", 0.1675, 0.6684, 0.0549], ["Si", 0.3338, 0.0007, 0.0551], ["Si", 0.1676, 0.1663, 0.0538], ["Si", 0.3325, 0.4996, 0.055], ["Si", 0.5003, 0.8335, 0.0552], ["Si", 0.4987, 0.334, 0.0546], ["Si", 0.6661, 0.6673, 0.0551], ["Si", 0.8332, 0.0004, 0.0538], ["Si", 0.6678, 0.167, 0.0546], ["Si", 0.8333, 0.5002, 0.0559], ["Si", 0.0001, 0.8334, 0.0551], ["Si", 0.0003, 0.3351, 0.0546], ["C", 0.1667, 0.5, 0.0688], ["C", 0.3333, 0.8333, 0.0688], ["C", 0.1667, 1.0, 0.0688], ["C", 0.3333, 0.3333, 0.0688], ["C", 0.5, 0.6667, 0.0688], ["C", 0.5, 0.1667, 0.0688], ["C", 0.6667, 0.5, 0.0688], ["C", 0.8333, 0.8333, 0.0688], ["C", 0.6667, 1.0, 0.0688], ["C", 0.8333, 0.3333, 0.0688], ["C", 0.0, 0.6667, 0.0688], ["C", 0.0, 0.1667, 0.0688], ["Si", 0.1667, 0.5, 0.1102], ["Si", 0.3333, 0.8333, 0.1102], ["Si", 0.1667, 1.0, 0.1102], ["Si", 0.3333, 0.3333, 0.1102], ["Si", 0.5, 0.6667, 0.1102], ["Si", 0.5, 0.1667, 0.1102], ["Si", 0.6667, 0.5, 0.1102], ["Si", 0.8333, 0.8333, 0.1102], ["Si", 0.6667, 1.0, 0.1102], ["Si", 0.8333, 0.3333, 0.1102], ["Si", 0.0, 0.6667, 0.1102], ["Si", 0.0, 0.1667, 0.1102], ["C", 0.1667, 0.6667, 0.124], ["C", 0.3333, 0.0, 0.124], ["C", 0.1667, 0.1667, 0.124], ["C", 0.3333, 0.5, 0.124], ["C", 0.5, 0.8333, 0.124], ["C", 0.5, 0.3333, 0.124], ["C", 0.6667, 0.6667, 0.124], ["C", 0.8333, 0.0, 0.124], ["C", 0.6667, 0.1667, 0.124], ["C", 0.8333, 0.5, 0.124], ["C", 0.0, 0.8333, 0.124], ["C", 0.0, 0.3333, 0.124], ["Si", 0.1667, 0.6667, 0.1653], ["Si", 0.3333, 0.0, 0.1653], ["Si", 0.1667, 0.1667, 0.1653], ["Si", 0.3333, 0.5, 0.1653], ["Si", 0.5, 0.8333, 0.1653], ["Si", 0.5, 0.3333, 0.1653], ["Si", 0.6667, 0.6667, 0.1653], ["Si", 0.8333, 0.0, 0.1653], ["Si", 0.6667, 0.1667, 0.1653], ["Si", 0.8333, 0.5, 0.1653], ["Si", 0.0, 0.8333, 0.1653], ["Si", 0.0, 0.3333, 0.1653], ["C", 1.0, 0.5, 0.179], ["C", 0.1667, 0.8333, 0.179], ["C", 0.0, 0.0, 0.179], ["C", 0.1667, 0.3333, 0.179], ["C", 0.3333, 0.6667, 0.179], ["C", 0.3333, 0.1667, 0.179], ["C", 0.5, 0.5, 0.179], ["C", 0.6667, 0.8333, 0.179], ["C", 0.5, 1.0, 0.179], ["C", 0.6667, 0.3333, 0.179], ["C", 0.8333, 0.6667, 0.179], ["C", 0.8333, 0.1667, 0.179], ["Si", 1.0, 0.5, 0.2204], ["Si", 0.1667, 0.8333, 0.2204], ["Si", 0.0, 0.0, 0.2204], ["Si", 0.1667, 0.3333, 0.2204], ["Si", 0.3333, 0.6667, 0.2204], ["Si", 0.3333, 0.1667, 0.2204], ["Si", 0.5, 0.5, 0.2204], ["Si", 0.6667, 0.8333, 0.2204], ["Si", 0.5, 1.0, 0.2204], ["Si", 0.6667, 0.3333, 0.2204], ["Si", 0.8333, 0.6667, 0.2204], ["Si", 0.8333, 0.1667, 0.2204], ["C", 0.1667, 0.6667, 0.2342], ["C", 0.3333, 0.0, 0.2342], ["C", 0.1667, 0.1667, 0.2342], ["C", 0.3333, 0.5, 0.2342], ["C", 0.5, 0.8333, 0.2342], ["C", 0.5, 0.3333, 0.2342], ["C", 0.6667, 0.6667, 0.2342], ["C", 0.8333, 0.0, 0.2342], ["C", 0.6667, 0.1667, 0.2342], ["C", 0.8333, 0.5, 0.2342], ["C", 0.0, 0.8333, 0.2342], ["C", 0.0, 0.3333, 0.2342], ["H", 0.1667, 0.6667, 0.2576], ["H", 0.3333, 0.0, 0.2576], ["H", 0.1667, 0.1667, 0.2576], ["H", 0.3333, 0.5, 0.2576], ["H", 0.5, 0.8333, 0.2576], ["H", 0.5, 0.3333, 0.2576], ["H", 0.6667, 0.6667, 0.2576], ["H", 0.8333, 0.0, 0.2576], ["H", 0.6667, 0.1667, 0.2576], ["H", 0.8333, 0.5, 0.2576], ["H", 0.0, 0.8333, 0.2576], ["H", 0.0, 0.3333, 0.2576], ["Si", 0.1294, 0.3163, 0.779], ["Si", 0.418, 0.5831, 0.7572], ["Si", 0.0574, 0.464, 0.889], ["O", 0.3626, 0.1547, 0.9616], ["O", 0.995, 0.9687, 0.9628], ["Si", 0.5604, 0.9845, 0.6686], ["O", 0.268, 0.2761, 0.9012], ["O", 0.6591, 0.0511, 0.8789], ["Si", 0.9159, 0.8106, 0.8157], ["O", 0.8097, 0.4776, 0.9218], ["O", 0.5567, 0.3706, 0.8171], ["O", 0.148, 0.932, 0.7524], ["O", 0.5234, 0.8937, 0.8183], ["O", 0.7133, 0.4464, 0.7654], ["O", 0.8696, 0.1885, 0.7134], ["O", 0.9946, 0.5488, 0.9661], ["O", 0.3022, 0.099, 0.7094], ["O", 0.6829, 0.8206, 0.6347], ["O", 0.631, 0.8083, 0.9632], ["O", 0.4463, 0.691, 0.7835], ["O", 0.2396, 0.6556, 0.8186], ["Si", 0.4364, 0.3693, 0.8936], ["O", 0.9565, 0.5352, 0.8234], ["O", 0.097, 0.6803, 0.7754], ["O", 0.8496, 0.211, 0.6366], ["O", 0.999, 0.1624, 0.9174], ["O", 0.3123, 0.3821, 0.6771], ["O", 0.7985, 0.6994, 0.7918], ["O", 0.4591, 0.6719, 0.9151], ["O", 0.4826, 0.2825, 0.8711], ["O", 0.0243, 0.592, 0.8789], ["Si", 0.8541, 0.2276, 0.6773], ["Si", 0.173, 0.6584, 0.649], ["O", 0.8045, 0.7936, 0.683], ["O", 0.7804, 0.3295, 0.6822], ["O", 0.4942, 0.9846, 0.9653], ["Si", 0.2056, 0.933, 0.7198], ["Si", 0.975, 0.1283, 0.7217], ["O", 0.9178, 0.3155, 0.8774], ["Si", 0.0129, 0.2804, 0.9412], ["O", 0.8912, 0.945, 0.8202], ["Si", 0.6161, 0.3499, 0.8484], ["O", 0.5219, 0.1086, 0.6783], ["O", 0.1474, 0.291, 0.6344], ["Ge", 0.3739, 0.2674, 0.7278], ["O", 0.5322, 0.3981, 0.9228], ["Ge", 0.5754, 0.2989, 0.7842], ["O", 0.1754, 0.8744, 0.9642], ["O", 0.8318, 0.6852, 0.7341], ["O", 0.7478, 0.494, 0.8623], ["Ge", 0.441, 0.0687, 0.9395], ["O", 0.2966, 0.8489, 0.7223], ["O", 0.5148, 0.9685, 0.6344], ["Si", 0.3328, 0.7367, 0.7059], ["Ge", 0.4667, 0.9653, 0.8768], ["Si", 0.9849, 0.109, 0.832], ["O", 0.8593, 0.1493, 0.8349], ["Si", 0.1105, 0.1374, 0.8974], ["O", 0.0312, 0.3521, 0.6759], ["Si", 0.468, 0.0065, 0.812], ["O", 0.4868, 0.5311, 0.9646], ["O", 0.9053, 0.9575, 0.7288], ["O", 0.2185, 0.5063, 0.8789], ["O", 0.816, 0.648, 0.9667], ["O", 0.3651, 0.9695, 0.9078], ["Si", 0.6237, 0.2769, 0.6692], ["Si", 0.4145, 0.7193, 0.8166], ["Si", 0.4237, 0.3603, 0.6563], ["O", 0.0236, 0.5275, 0.635], ["O", 0.4232, 0.2228, 0.7616], ["Si", 0.781, 0.1895, 0.8601], ["O", 0.4741, 0.8336, 0.6859], ["O", 0.3491, 0.2089, 0.6369], ["O", 0.2976, 0.4212, 0.7685], ["O", 0.1489, 0.3262, 0.9637], ["O", 0.9214, 0.7428, 0.8471], ["Si", 0.9079, 0.6024, 0.9447], ["O", 0.3631, 0.6347, 0.7282], ["O", 0.0776, 0.154, 0.6922], ["O", 0.0819, 0.8817, 0.8057], ["O", 0.0631, 0.4212, 0.7858], ["O", 0.5019, 0.4956, 0.6341], ["O", 0.5386, 0.3601, 0.6801], ["O", 0.8287, 0.6788, 0.6346], ["O", 0.0634, 0.2114, 0.751], ["Si", 0.1393, 0.2928, 0.67], ["O", 0.6885, 0.2504, 0.8442], ["Si", 0.917, 0.5919, 0.8537], ["O", 0.1957, 0.6499, 0.6835], ["Si", 0.3974, 0.6252, 0.8785], ["O", 0.0582, 0.8497, 0.7005], ["O", 0.3341, 0.9301, 0.7896], ["Si", 0.0724, 0.9047, 0.941], ["O", 0.1248, 0.0075, 0.9127], ["O", 0.1058, 0.2182, 0.8081], ["O", 0.9919, 0.7471, 0.9256], ["O", 0.177, 0.8063, 0.6364], ["O", 0.8664, 0.2051, 0.9621], ["Si", 0.1679, 0.8542, 0.7806], ["Si", 0.9014, 0.8215, 0.7122], ["O", 0.5688, 0.5817, 0.7527], ["Si", 0.4816, 0.6699, 0.9493], ["O", 0.3091, 0.6514, 0.6338], ["Si", 0.0881, 0.5696, 0.801], ["O", 0.6672, 0.3523, 0.9673], ["O", 0.9681, 0.9638, 0.6362], ["O", 0.5884, 0.1472, 0.7935], ["O", 0.4729, 0.5196, 0.88], ["O", 0.3428, 0.6688, 0.9654], ["O", 0.6029, 0.1969, 0.9224], ["O", 0.0603, 0.1122, 0.8634], ["O", 0.0471, 0.4266, 0.9239], ["O", 0.392, 0.7804, 0.8755], ["Si", 0.8228, 0.8173, 0.6487], ["O", 0.7298, 0.0481, 0.6742], ["Si", 0.7288, 0.6065, 0.762], ["Si", 0.6514, 0.3583, 0.9325], ["O", 0.4528, 0.6451, 0.8426], ["O", 0.6431, 0.3117, 0.6344], ["O", 0.4153, 0.0246, 0.8448]]}, "definitions": "The barrier for holes is the channel's valence edge less the insulator's, and that for electrons is the insulator's conduction edge less the channel's. By our own rule, the glass's valence edge passes over one filled level for every 20 anions, which in oxides usually puts it 0.2 to 0.7 eV under the highest, and with nitrogen can put it further. Its conduction edge passes over up to as many empty levels that are spread over fewer than ten atoms.", "run_times": ["r²SCAN and HSE06 on the channel's crystal (8 atoms): 8 s on 16 vCPUs (Intel Xeon).", "melt, quench and vibrations of the glass with PET-MAD, 6 runs (117 atoms): 914 to 1,904 s each on 4 vCPUs (AMD EPYC, Intel Xeon).", "r²SCAN relaxation of the glass in the DFT code, 6 runs (117 atoms): 102 to 720 s each on 16 vCPUs (AMD EPYC, Intel Xeon).", "levels of the glass in the DFT code, once with HSE06 and twice with dielectric-dependent PBE0, 6 runs (117 atoms): 226 to 558 s each on 16 vCPUs (AMD EPYC, Intel Xeon).", "melt and quench of the insulator on the channel with PET-MAD, 10 runs (288 atoms): 1,011 to 1,777 s each on 16 vCPUs (AMD EPYC).", "r²SCAN relaxation of the stack in the DFT code, 10 runs (384 atoms): 192 to 573 s each on 16 vCPUs (Intel Xeon)."]}